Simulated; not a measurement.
{"formula": "SiS", "space_group": "Cmc2_1", "property": "Seebeck coefficient against doping and temperature", "of": {"carriers": "electrons"}, "method": {"name": "Boltzmann equation at a constant relaxation time, on HSE06's bands with spin–orbit coupling, as our own script fitted them to its levels and r²SCAN's", "program": "The DFT code and BoltzTraP2 26.3.1", "known_error": "In our tests on 16 doped crystals with gaps under 1 eV in r²SCAN, it missed 66 measured coefficients by 20 μV/K in the median, and nine in ten by under 70."}, "notes": ["BoltzTraP2 interpolated the bands from 297 k-points that symmetry leaves distinct, and misses further points near the edges by about 1 meV.", "Each mass is that of one parabolic band with as many electrons and the same conductivity or Seebeck coefficient. Those are of the electrons alone, and count the undoped crystal's own among them.", "While one sign of carrier conducts, the coefficient depends on how the relaxation time changes with energy, and not on its length. The second set of values has scattering in proportion to the density of states, which in doped crystals missed measurements by more, nearly always falling short, and sometimes had the wrong sign.", "The highest power factor is sought among the dopings of 10¹⁷ to 10²¹ per cm³ that give the coefficient the carriers' own sign, and leave the Fermi level within 0.5 eV of the gap.", "Doping only moves the Fermi level in the static crystal's bands, which is crude at 10²¹ per cm³. Phonon drag and polarons are left out, and whether the crystal can be so doped or so heated isn't calculated."], "caution": "Some of these results are doubtful; see the notes after them.", "values": {"net_doping_per_cm3": [1e+18, 1e+19, 1e+20, 1e+21], "seebeck_coefficient_microvolt_per_K": {"300 K": [-432, -240, -92, null], "600 K": [-529, -333, -153, null], "900 K": [-472, -382, -194, null]}, "seebeck_coefficient_with_scattering_by_density_of_states_microvolt_per_K": {"300 K": [-372, -185, -55, null], "600 K": [-472, -278, -115, null], "900 K": [-451, -335, -158, null]}, "seebeck_coefficient_by_axis_microvolt_per_K": {"a": {"300 K": [-430, -239, -90, null], "600 K": [-526, -330, -149, null], "900 K": [-526, -378, -188, null]}, "b": {"300 K": [-410, -216, -48, null], "600 K": [-477, -281, -93, null], "900 K": [-25, -311, -129, null]}, "c": {"300 K": [-433, -242, -93, null], "600 K": [-531, -336, -155, null], "900 K": [-477, -384, -196, null]}}, "conductivity_over_relaxation_time_1e18_per_ohm_m_s": {"300 K": [0.085, 0.85, 8.1, null], "600 K": [0.081, 0.81, 7.8, null], "900 K": [0.095, 0.78, 7.6, null]}, "conductivity_over_relaxation_time_by_axis_1e18_per_ohm_m_s": {"a": {"300 K": [0.049, 0.49, 4.6, null], "600 K": [0.046, 0.46, 4.4, null], "900 K": [0.05, 0.43, 4.2, null]}, "b": {"300 K": [0.0091, 0.088, 0.59, null], "600 K": [0.0065, 0.063, 0.46, null], "900 K": [0.0087, 0.047, 0.36, null]}, "c": {"300 K": [0.2, 2.0, 19, null], "600 K": [0.19, 1.9, 19, null], "900 K": [0.23, 1.9, 18, null]}}, "undoped_seebeck_coefficient_microvolt_per_K": {"600 K": -141, "900 K": -117}, "undoped_seebeck_coefficient_with_scattering_by_density_of_states_microvolt_per_K": {"600 K": -239, "900 K": -188}, "undoped_seebeck_coefficient_by_axis_microvolt_per_K": {"a": {"600 K": -555, "900 K": -375}, "b": {"600 K": 589, "900 K": 465}, "c": {"600 K": -150, "900 K": -129}}, "undoped_conductivity_over_relaxation_time_1e18_per_ohm_m_s": {"600 K": 0.0019, "900 K": 0.05}, "undoped_conductivity_over_relaxation_time_by_axis_1e18_per_ohm_m_s": {"a": {"600 K": 0.00077, "900 K": 0.021}, "b": {"600 K": 0.00049, "900 K": 0.012}, "c": {"600 K": 0.0044, "900 K": 0.12}}, "undoped_carriers_of_each_sign_per_cm3": {"600 K": 1.4e+16, "900 K": 3.8e+17}, "fermi_level_above_the_conduction_band_bottom_eV": {"300 K": [-0.06, 0.0, 0.12, null], "600 K": [-0.18, -0.06, 0.09, null], "900 K": [-0.32, -0.15, 0.06, null]}, "conductivity_mass_in_electron_masses": {"300 K": [0.33, 0.33, 0.35, null], "600 K": [0.35, 0.35, 0.36, null], "900 K": [0.36, 0.36, 0.37, null]}, "seebeck_mass_in_electron_masses": {"300 K": [0.62, 0.63, 0.7, null], "600 K": [0.66, 0.66, 0.68, null], "900 K": [0.66, 0.66, 0.65, null]}, "highest_power_factor_over_relaxation_time_1e10_W_per_m_K2_s": {"300 K": 6.8, "600 K": 18, "900 K": 30}, "doping_at_that_power_factor_per_cm3": {"300 K": 7e+19, "600 K": 1e+20, "900 K": 2e+20}, "seebeck_coefficient_at_that_power_factor_microvolt_per_K": {"300 K": -109, "600 K": -142, "900 K": -156}, "gap_of_these_bands_eV": 0.83}, "structure": {"cell": {"a": 3.315, "b": 13.579, "c": 3.934}, "sites": [["Si", "4a", 0, 0.0483, 0], ["S", "4a", 0, 0.3506, 0.4758]], "relaxed_in": "r²SCAN+rVV10", "starting_structure": "a calculated one from the Alexandria database"}, "ground_state": {"method": "r²SCAN+rVV10", "program": "dft", "energy_above_hull_meV_per_atom": 76, "magnetic_order": "none"}, "notes_on_the_results": {"notes": ["The bands are r²SCAN's, corrected by a fit to HSE06's own levels at 75 k-points. Near the edges the fit misses a point that is left out of it by about 1 meV, on average.", "The bands have a gap of 0.83 eV, against a gap of 0.35 eV in r²SCAN with spin–orbit coupling.", "Within 0.3 eV of their bottom, the conduction bands have minima at Γ (one valley).", "The undoped crystal's own electrons and holes change the coefficient by 10 μV/K or more up to 10¹⁸ per cm³ at 900 K, and the second set's often at heavier doping and lower temperature too. Those values hang on the gap, and on giving electrons and holes the same relaxation time.", "The undoped values hang on the gap, and the coefficient above all on the assumption that electrons and holes have the same relaxation time. At 600 K they hold only for a perfect crystal, since a real one's defects can outnumber so few carriers. At 300 K the gap is too wide for the sums to give them.", "A null Seebeck coefficient at one doping is where the Fermi level would lie over 0.5 eV beyond the gap, which wasn't calculated.", "The values without an axis are for grains of all orientations side by side. It can conduct under 5% as well along b as it does at best, so the coefficient there is of little use, and a few carriers of the other sign can set it.", "The remaining notes are on the crystal's structure and ground state.", "In r²SCAN+rVV10, a gap as narrow as this crystal's is often half the real one, or less."]}, "run_times": {"this_property": ["r²SCAN single point, 2 runs (4 atoms): 5 s (144 k-points) and 6 s (450 k-points) on 4 vCPUs (AMD EPYC).", "r²SCAN single point with band energies, 2 runs (4 atoms, 280 k-points): 4 s (bands at 17 k-points) and 9 s (bands at 240 k-points) on 4 vCPUs (AMD EPYC).", "r²SCAN+SOC single point with band energies, 3 runs (4 atoms, 216 k-points): from 8 s (bands at 83 k-points) to 11 s (bands at 96 k-points) on 16 vCPUs (AMD EPYC), summing to 28 s.", "r²SCAN+SOC single point with band energies, 3 runs (4 atoms, 216 k-points): from 7 s (bands at 27 k-points) to 11 s (bands at 10 k-points) on 4 vCPUs (AMD EPYC), summing to 27 s.", "Gaussian-process model of a hybrid's correction to the bands, 3 runs: 1 s each on 4 vCPUs (Intel Xeon), summing to 3 s.", "HSE06+SOC single point with band energies, 2 runs (4 atoms, 100 k-points, light settings): 28 s (bands at 28 k-points) and 33 s (bands at 20 k-points) on 16 vCPUs (AMD EPYC).", "BoltzTraP2, band interpolation and Boltzmann transport (4 atoms, 6 bands, 297 irreducible k-points): 6 s on 4 vCPUs (Intel Xeon).", "BoltzTraP2, band interpolation and search for valleys (4 atoms, 6 bands, 297 irreducible k-points): 4 s on 4 vCPUs (Intel Xeon).", "Together these used 28 vCPU-minutes."]}}